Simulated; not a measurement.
{"formula": "KNiH9C2O10", "space_group": "P-1", "property": "orbital make-up of the electronic states", "method": {"name": "r²SCAN+U (U = 2.4 eV on Ni), with Löwdin's projections of the states", "program": "our DFT code", "known_error": "In our tests on eleven compounds of Cr to Ni, VASP's U, which acts on other orbitals than our DFT code's, gave the d states 1 to 9 points more of the valence edge, in one made the lowest empty state another band's, and moved the d states' centre up by up to 0.4 eV and the anion's p down by up to 0.6 in the five where those were compared, while another choice of orbitals often changes a share by 10 to 60% of itself."}, "notes": ["Our DFT code projects the states on free atoms' orbitals, made orthogonal by Löwdin's method, and our own script averages over energy, so counts and shares are approximate.", "A shell's centre is the mean energy of the middle 80% of its filled states, over all its element's atoms, and its marks are the means around their 10% and 90% points. Its count includes its share of the bonds, so a formally empty shell has one too.", "What a shell has below the lowest energy that is counted, as in the 2s bands of N, O and F, is left out, so its count can be short.", "Energies are from the valence-band top, and states are counted down to −12 eV, or −17 for K 3p. A shell may have gaps between its marks, so its centre is a mean and needn't be a level. Weight in a distant band can pull a mark far out, and the centre too.", "The U lowers the filled states of the shell that it acts on and raises the empty ones, so these figures depend on its size.", "The shares of the highest filled and the lowest empty state are means over any states that are degenerate with them. Those within 0.3 eV can differ, since a flatter band nearby can outweigh that state.", "The rest of the states lies in shells that aren't named, such as most elements' outer s, or in no orbital, as between the atoms. Most metals' empty p shells aren't projected on, so their neighbours' counts and shares take in part of that weight.", "The remaining notes are on the crystal's structure and ground state.", "In our tests on oxides of divalent Mn or Ni, the gap in r²SCAN with a U was mostly too narrow, by up to 1.8 eV.", "r²SCAN+U can choose the wrong magnetic order, or give one to a crystal that really has none."], "caution": "The crystal's structure or ground state is in some doubt; see the notes after the results.", "structure": {"cell": {"a": 5.335, "b": 6.618, "c": 6.928, "alpha": 63.34, "beta": 90.42, "gamma": 72.32}, "sites": [["K", "1a", 0, 0, 0], ["Ni", "1h", 0.5, 0.5, 0.5], ["H", "1c", 0, 0.5, 0], ["H", "2i", -0.0076, 0.3398, 0.4243], ["H", "2i", 0.1997, 0.7941, 0.5956], ["H", "2i", 0.3641, 0.2536, 0.8734], ["H", "2i", 0.4238, 0.0855, 0.7559], ["C", "2i", 0.3695, 0.3086, 0.2053], ["O", "2i", 0.1381, 0.7321, 0.504], ["O", "2i", 0.1998, 0.3279, 0.0536], ["O", "2i", 0.2831, 0.4387, 0.2983], ["O", "2i", 0.3945, 0.8386, 0.7497], ["O", "2i", 0.4694, 0.2117, 0.7721]], "relaxed_in": "r²SCAN+U (U = 2.4 eV on Ni)", "starting_structure": "a calculated one from the Open Quantum Materials Database"}, "values": {"filled_shells": {"K 3p": {"electrons_per_atom": 6.0, "centre_eV": -11.74, "lower_mark_eV": -11.8, "upper_mark_eV": -11.7}, "Ni 3d": {"electrons_per_atom": 8.2, "centre_eV": -2.22, "lower_mark_eV": -5.1, "upper_mark_eV": -0.8}, "H 1s": {"electrons_per_atom": 0.4, "centre_eV": -7.67, "lower_mark_eV": -9.2, "upper_mark_eV": -4.3}, "C 2p": {"electrons_per_atom": 1.4, "centre_eV": -6.04, "lower_mark_eV": -7.7, "upper_mark_eV": -4.9}, "O 2p": {"electrons_per_atom": 4.9, "centre_eV": -3.88, "lower_mark_eV": -8.1, "upper_mark_eV": -1.1}}, "shares_within_0.3_eV_of_the_valence_band_top_percent": {"O 2p": 80, "Ni 3d": 18, "the rest": 2}, "shares_within_0.3_eV_of_the_conduction_band_bottom_percent": {"Ni 3d": 86, "O 2p": 9, "H 1s": 1, "the rest": 4}, "shares_of_the_highest_filled_state_percent": {"O 2p": 82, "Ni 3d": 17, "the rest": 1}, "shares_of_the_lowest_empty_state_percent": {"Ni 3d": 85, "O 2p": 8, "H 1s": 1, "C 2p": 1, "the rest": 4}, "other_spins_edge_below_the_valence_band_top_eV": 0.47, "other_spins_edge_above_the_conduction_band_bottom_eV": 0.71, "top_and_bottom_have_opposite_spins": true}, "ground_state": {"method": "r²SCAN+U", "program": "our DFT code", "energy_above_hull_meV_per_atom": 0, "magnetic_order": "ferromagnetic", "kind_of_order_is_decided_in_this_method": false}, "notes_on_the_results": {"notes": ["The highest energy at which K 3p holds most of the states is −11.61 eV, and the next band begins 1.95 eV above that.", "The remaining notes are on the crystal's structure and ground state.", "The magnetic order is undecided, since the lowest states are too close to rank with confidence.", "The gap depends on the order: in r²SCAN+U and on the same k-points, another state, with opposed spins and no net moment, has a gap that is 0.13 eV wider."]}, "run_times": {"this_property": ["Our DFT code, r²SCAN+U single point with density of states (23 atoms, 100 k-points, 990-point k-mesh for the density of states, spin-polarised): 78 s on 16 vCPUs (AMD EPYC)."]}}